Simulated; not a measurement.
{"formula": "Ca2Ir2ZnSn3", "space_group": "Cm", "property": "Bader charges", "method": {"name": "r²SCAN, with Bader's analysis of the density", "program": "our DFT code", "known_error": "In our tests on over 100 crystals, our DFT code's and VASP's mean charges of an element differed by 0.01 e in the median, and by about 0.3 e at most, in perchlorates, where our DFT code's match a calculation with all the electrons."}, "notes": ["Sites are numbered by element in the order of the structure's list, and are given only where an element's atoms differ by 0.05 e or more.", "A Bader charge is not an oxidation state: in a salt it's usually smaller, and in an alloy it also counts how the atoms share the space.", "Our own script averages the atoms' charges, and gives any maximum of the density on a bond between two like atoms of a non-metal or metalloid to those atoms.", "Electrons between the atoms, as in an electride, count as an atom's unless the density has a maximum there.", "The values leave out spin–orbit coupling."], "values": {"mean_charges_e": {"Ca": 1.4, "Ir": -1.59, "Zn": 0.09, "Sn": 0.1}, "charges_of_unlike_sites_e": {"Sn1": -0.02, "Sn2": 0.15, "Sn3": 0.16}, "mean_basin_volumes_Å3": {"Ca": 13.9, "Ir": 26.6, "Zn": 17.7, "Sn": 24.5}}, "structure": {"cell": {"a": 10.652, "b": 4.307, "c": 7.519, "beta": 89.86}, "sites": [["Ca", "2a", 0, 0, 0], ["Ca", "2a", 0.1336, 0, 0.5227], ["Ir", "2a", 0.2762, 0, 0.0076], ["Ir", "2a", 0.8503, 0, 0.5036], ["Zn", "2a", 0.7246, 0, 0.8088], ["Sn", "2a", 0.4134, 0, 0.7105], ["Sn", "2a", 0.4189, 0, 0.305], ["Sn", "2a", 0.7084, 0, 0.1999]], "relaxed_in": "r²SCAN", "starting_structure": "a calculated one from the Open Quantum Materials Database"}, "ground_state": {"method": "r²SCAN", "program": "our DFT code", "energy_above_hull_meV_per_atom": 15, "magnetic_order": "none"}, "run_times": {"this_property": ["Our DFT code, r²SCAN single point with Bader charges (8 atoms, 540 k-points): 21 s on 16 vCPUs (AMD EPYC)."]}}